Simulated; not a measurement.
{"formula": "PbMoO4", "space_group": "I4_1/a", "property": "large polarons", "method": {"name": "r²SCAN, by Fröhlich's model and Feynman's solution of it, from the band masses, the Born charges and the vibrations at Γ", "program": "dft", "known_error": "In our tests on six simple semiconductors and halides, the electrons' coupling lay within 20% of the value that follows from measurements in five (listed by Devreese, arXiv:cond-mat/0004497) and was half of it in CuCl (whose measured phonon we took from memory), and holes, edges of d or f bands and compounds of Pb, Bi or Po weren't tested."}, "notes": ["Spin–orbit coupling is left out. Where an edge is made of the levels of Pb, other than s levels, it can change that carrier's mass severalfold, and the other values change with the mass.", "Masses are in electron masses, at the polar phonons' energy from each band edge, and α is the Fröhlich coupling. The model leaves out short-range forces, which can trap a carrier whatever its α.", "Here k is in the reciprocal vectors of the cell that is given.", "The remaining notes are on the crystal's structure and ground state.", "The gap in r²SCAN is typically 20 to 30% too narrow, by our tests.", "With spin–orbit coupling a gap in r²SCAN is usually too narrow, so it needn't be nearer the real one than the gap without."], "caution": "The crystal's structure or ground state is in some doubt; see the notes after the results.", "structure": {"origin_choice": 2, "cell": {"a": 5.455, "c": 12.065}, "sites": [["Pb", "4a", 0, 0.25, 0.125], ["Mo", "4b", 0, 0.25, 0.625], ["O", "16f", 0.1385, 0.0166, 0.7063]], "relaxed_in": "r²SCAN", "starting_structure": "a measured one from the Crystallography Open Database"}, "values": {"electron_frohlich_coupling": 4.34, "electron_polaron_binding_meV": 168, "electron_polaron_mass_m_e": null, "hole_frohlich_coupling": 4.39, "hole_polaron_binding_meV": 172, "hole_polaron_mass_m_e": 4.9, "mean_longitudinal_polar_phonon_meV": 37}, "ground_state": {"method": "r²SCAN", "program": "dft", "energy_above_hull_meV_per_atom": 0, "magnetic_order": "none"}, "notes_on_the_results": {"notes": ["ε∞ is 4.91 and ε₀ is 28.4, and 1/ε∞ − 1/ε₀, as a mean over directions, is 0.168. The longitudinal polar modes that screen most lie between 17 and 111 meV. One mean stands for them only roughly.", "Electrons, at a point near k = (0.47, 0.03, 0.08): the conductivity mass is 1.1, and α uses ⟨√m⟩² = 1.5. Summed over the polar modes, α is 4.34, and with a mean phonon of 36 meV the length √(ħ/2mω) is 8.4 Å. The polaron is bound by 168 meV, and its mass is 5.0. With the band's anisotropy, the coupling adds to the polaron's mass, to first order, as α = 5.89 would in a round band. By direction and band, the masses run from about 0.51 to 12 or more, so one mass stands for them only roughly. The polaron's mass counts as no value, since at so strong a coupling it rises steeply with any error in α, and the carrier may trap itself.", "Holes, at a point near k = (0.34, 0.4, 0): the conductivity mass is 1.5, and α uses ⟨√m⟩² = 1.6. Summed over the polar modes, α is 4.39, and with a mean phonon of 37 meV the length √(ħ/2mω) is 8.2 Å. The polaron is bound by 172 meV, and its mass is 4.9. With the band's anisotropy, the coupling adds to the polaron's mass, to first order, as α = 4.99 would in a round band. By direction and band, the masses run from about 0.73 to 2.8 or more, so one mass stands for them only roughly.", "Each band within 0.12 eV of an edge is calculated out to 0.4 Å⁻¹ from it, and interpolated smoothly between the calculated directions. The conductivity mass is from the carriers' mean squared speed in those bands, by Boltzmann's weights. Their kT is set to two fifths of the phonons' energy, so that a parabolic band's current would be carried at that energy.", "For the coupling and the range of masses, a band is taken as a parabola in each direction, which understates α and the polaron's mass where it flattens further out. Where it doesn't reach the phonons' energy, the parabola is fitted where it comes nearest to that, and is rough. In the coupling, a split-off band counts by its Boltzmann factor at 300 K, or is left out if it's over 0.04 eV away and flat in some direction. A polaron's mass is the conductivity mass times the factor that Feynman's whole solution gives for the ellipsoid that best fits its band.", "The remaining notes are on the crystal's structure and ground state.", "Learned potentials relaxed some other structures of this formula and put them higher, and DFT didn't calculate them, so one may still be lower."]}, "run_times": {"this_property": ["r²SCAN DFPT Γ-point phonons, permittivity and Born charges with their ground state (12 atoms, 75 k-points, further k-points of its own for the field's response): 21 s on 16 vCPUs (AMD EPYC).", "r²SCAN single point with band energies, 2 runs (12 atoms, 75 k-points): 10 s (bands at 197 k-points) and 14 s (bands at 393 k-points) on 16 vCPUs (AMD EPYC).", "r²SCAN single point with band energies, 2 runs (12 atoms, 75 k-points, bands at 1 k-point): 5 to 7 s each on 4 vCPUs (AMD EPYC).", "Together these used 13 vCPU-minutes."]}}